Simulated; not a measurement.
{"formula": "ZnSb2F12", "space_group": "P-1", "property": "relaxed structure and formation energy", "method": {"name": "r²SCAN+rVV10", "program": "dft", "known_error": "On layered crystals in our tests, it missed measured formation enthalpies by 0.08 eV per atom and volumes by 1.9% on average; but in 131 F-rich crystals, r²SCAN+rVV10, mostly without a U, made every volume smaller than the measured one, by 6% on average. Its competing phases and elements may have used any of our builds. Put on one zero, their energies agreed within 0.13 meV per atom in nine of ten, but about one magnetic run in fifty ended in another state."}, "notes": ["A learned potential took the relaxation's first steps, and DFT finished it. No distortion of lower symmetry was looked for, except any that an order of spins or orbitals brings, so the crystal may be unstable against one.", "The values with spin–orbit coupling rest on a further run, with no atom moved. All the others leave it out.", "The hull is built from a list of measured and predicted phases of these elements, in the same method. Most of those were relaxed by a learned potential and then loosely by DFT, which in a few left the potential's cell as it was.", "A label such as F1 counts that element's sites, in the structure's order.", "The formation energy is relative to hcp Zn, rhombohedral Sb and F₂ molecules.", "Our list of phases has no other structure of this formula, so none was compared.", "The gap of a halide in r²SCAN+rVV10 is typically 25 to 35% too narrow, by our tests."], "structure": {"cell": {"a": 4.925, "b": 5.368, "c": 8.499, "alpha": 74.48, "beta": 89.79, "gamma": 62.98}, "sites": [["Zn", "1a", 0, 0, 0], ["Sb", "2i", 0.2621, 0.5117, 0.7331], ["F", "2i", -0.0002, 0.7324, 0.8714], ["F", "2i", 0.036, 0.2588, 0.4489], ["F", "2i", 0.068, 0.2632, 0.8011], ["F", "2i", 0.4539, 0.7454, 0.7134], ["F", "2i", 0.4595, 0.7435, 0.061], ["F", "2i", 0.4606, 0.7447, 0.3698]], "relaxed_in": "r²SCAN+rVV10", "before_relaxation": {"source": "a guess, made by putting other elements into another crystal's structure, and relaxing or resizing it with learned potentials", "space_group": "P-1", "cell": {"a": 5.042, "b": 5.386, "c": 8.861, "alpha": 74.44, "beta": 89.21, "gamma": 62.49}, "sites": [["Zn", "1a", 0, 0, 0], ["Sb", "2i", 0.269, 0.511, 0.7399], ["F", "2i", 0.0096, 0.735, 0.8737], ["F", "2i", 0.0282, 0.2669, 0.4331], ["F", "2i", 0.0827, 0.2606, 0.8126], ["F", "2i", 0.4491, 0.7523, 0.7135], ["F", "2i", 0.4513, 0.7396, 0.0638], ["F", "2i", 0.458, 0.7455, 0.361]]}}, "values": {"formation_energy_eV_per_atom": -2.534, "energy_above_hull_meV_per_atom": 0, "cohesive_energy_eV_per_atom": 3.73, "band_gap_eV": 5.03, "gap_is_direct": false, "least_direct_gap_eV": 5.08, "density_g_per_cm3": 4.67, "volume_Å3_per_atom": 12.74, "magnetic_order": "none", "formation_energy_with_spin_orbit_eV_per_atom": -2.528, "band_gap_with_spin_orbit_eV": 5.03, "least_direct_gap_with_spin_orbit_eV": 5.09, "dimensions_of_bonding": 2, "is_polar": false, "nearest_neighbours_Å": {"Sb–F": 1.85, "Zn–F": 2.02}, "neighbours": {"Zn": "6 F (4 at 2.02 and 2 at 2.03 Å) [ZnF₆ octahedron]", "Sb": "6 F at 1.85 to 1.96 Å [SbF₆ octahedron, angles 83 to 98°]", "F1, F3 and F5": "1 Sb at 1.94 to 1.96 Å and 1 Zn at 2.02 to 2.03 Å (Sb–F–Zn 135 to 144°)", "F2, F4 and F6": "1 Sb at 1.85 to 1.86 Å"}, "shortest_distances_of_other_pairs_Å": {"Zn–Sb": 3.68}, "lowest_mixture_of_other_formulas": [{"formula": "ZnSbF7", "space_group": "Imma", "share_of_atoms": 0.6, "formation_energy_eV_per_atom": -2.53, "structure_is_by_analogy": true}, {"formula": "SbF5", "space_group": "I4/m", "share_of_atoms": 0.4, "formation_energy_eV_per_atom": -2.438, "structure_is_by_analogy": true}], "energy_above_that_mixture_meV_per_atom": -40}, "notes_on_the_results": {"notes": ["Through its 6 F, Zn shares corners with 6 Sb. Through its 6 F, Sb shares corners with 3 Zn.", "The strongest bonds, judged by their lengths, form layers, and the shortest contact between those is F–F at 2.81 Å.", "No moments survive from a start with parallel spins.", "The band gap is indirect, from the zone-boundary point k = (0, 0, 0.5) to Γ. The least direct gap lies at Γ. Here k is in the reciprocal axes of the conventional cell."]}, "run_times": {"relaxation_and_ground_state": ["The learned potential PET-MAD, first guess at the structure, which DFT may not use (15 atoms): 11 s on 4 vCPUs (AMD EPYC).", "r²SCAN+rVV10 single point (15 atoms, 60 k-points, spin-polarised): 10 s on 16 vCPUs (AMD EPYC).", "r²SCAN+rVV10 single point (15 atoms, 32 k-points): 7 s on 4 vCPUs (AMD EPYC).", "r²SCAN+rVV10 relaxation, 2 runs (15 atoms): 12 s (60 k-points, 8 steps) and 18 s (224 k-points, 2 steps) on 16 vCPUs (AMD EPYC).", "r²SCAN+rVV10 single point with band energies, 2 runs (15 atoms, 60 k-points): 6 s (bands at 44 k-points) and 15 s (bands at 192 k-points) on 16 vCPUs (AMD EPYC).", "r²SCAN+rVV10+SOC single point with band energies (15 atoms, 32 k-points, bands at 12 k-points): 10 s on 16 vCPUs (AMD EPYC).", "Together these used 20 vCPU-minutes."]}}